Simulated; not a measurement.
{"material": "amorphous Ta₅₀La₃₁Hf₁₉ oxide", "nominal_atomic_percent": {"Hf": 6.14, "La": 10.02, "O": 67.69, "Ta": 16.16}, "how_its_cells_were_made": "The learned potential PET-MAD-S 1.6 cooled 6 melts of about 99 atoms (starting temperature 4200 to 4500 K) at 93 to 99 K/ps, with its pressure corrected to DFT's, to 45% of their starting temperature, and then to 300 K in a few ps. VASP, in r²SCAN+rVV10 without spin, then relaxed each glass's atoms and volume at 0 K. Springs kept the hot anions from pairing. So fast a quench leaves more disorder than a real glass has, and the composition may really crystallise or unmix.", "cell": "Number 6 of 6. One cell's values scatter about the glass's.", "atoms_in_the_cell": {"Hf": 6, "La": 10, "O": 67, "Ta": 16}, "structure": {"method": "A learned potential's quench, last relaxed in r²SCAN+rVV10 by our DFT code.", "cubic_cell_side_angstrom": 11.107, "positions_angstrom": {"Hf": [[6.23, 3.62, 6.58], [3.91, 1.47, 1.56], [9.65, 0.49, 9.83], [4.11, 9.62, 7.44], [4.54, 6.5, 7.33], [7.05, 1.42, 0.72]], "La": [[7.56, 8.82, 8.15], [2.76, 7.6, 10.09], [10.47, 2.15, 6.48], [0.45, 6.92, 2.7], [9.71, 3.68, 0.93], [5.36, 4.31, 10.41], [10.28, 6.48, 9.01], [3.69, 1.66, 5.45], [2.21, 1.63, 9.14], [6.74, 3.98, 3.24]], "O": [[0.21, 6.12, 6.79], [4.34, 3.28, 6.86], [8.78, 7.09, 7.06], [1.24, 3.51, 7.53], [4.31, 8.5, 0.53], [3.09, 7.22, 3.35], [0.66, 3.0, 10.64], [1.65, 2.88, 5.11], [8.07, 7.48, 10.11], [0.6, 0.36, 5.28], [3.22, 3.52, 10.11], [6.8, 11.06, 7.21], [5.34, 5.99, 3.19], [10.97, 2.39, 2.81], [5.38, 9.84, 9.02], [9.93, 6.95, 0.98], [1.22, 5.76, 10.19], [1.18, 8.93, 4.14], [5.53, 2.76, 1.49], [4.41, 6.05, 9.19], [9.2, 10.69, 6.14], [0.73, 4.64, 1.77], [0.37, 10.7, 10.5], [5.56, 8.17, 6.95], [9.01, 1.37, 4.36], [7.83, 4.75, 5.3], [8.09, 5.21, 1.78], [7.5, 3.05, 10.7], [4.18, 3.73, 3.95], [6.74, 4.84, 8.2], [4.99, 8.76, 3.09], [9.68, 10.08, 3.56], [5.34, 5.42, 5.71], [8.08, 2.35, 6.62], [2.77, 3.26, 1.57], [0.2, 9.0, 6.73], [7.53, 0.3, 10.01], [5.52, 0.16, 1.93], [1.86, 5.04, 4.02], [9.42, 4.51, 7.6], [4.22, 0.69, 7.77], [6.06, 6.26, 0.58], [0.62, 8.23, 9.42], [8.98, 4.92, 10.14], [6.85, 10.45, 4.42], [2.66, 0.63, 0.23], [6.12, 2.02, 5.09], [9.38, 2.18, 8.88], [5.12, 1.29, 10.58], [1.43, 8.55, 1.06], [3.38, 5.9, 0.85], [2.74, 1.59, 3.23], [6.43, 2.44, 8.43], [8.14, 2.34, 2.24], [7.99, 10.91, 1.83], [2.93, 10.36, 2.43], [0.23, 0.02, 2.11], [3.64, 10.01, 5.38], [0.19, 0.66, 8.26], [9.61, 9.82, 8.88], [2.94, 5.83, 6.12], [9.53, 1.24, 0.58], [3.15, 7.9, 7.72], [10.66, 4.27, 5.26], [9.88, 6.8, 4.35], [7.37, 8.28, 1.92], [2.37, 10.19, 8.56]], "Ta": [[9.56, 0.74, 2.63], [8.24, 3.71, 8.86], [3.89, 5.47, 4.35], [5.83, 0.67, 8.94], [8.09, 6.91, 0.79], [10.76, 9.97, 5.13], [1.84, 4.3, 0.08], [1.41, 10.4, 0.96], [3.07, 9.15, 3.8], [4.67, 7.06, 1.6], [9.36, 5.76, 5.81], [1.54, 3.17, 3.16], [0.48, 9.77, 8.41], [7.61, 0.76, 5.68], [6.54, 9.86, 2.72], [1.28, 4.73, 6.12]]}}, "density": {"method": "The volume that VASP's r²SCAN+rVV10 gave after the learned potential's quench.", "known_error": "It was 4% from the measured density (root mean square) in 45 oxide glasses and dense films.", "g_per_cm3": 7.79}, "thermal_conductivity": {"method": "Calculated by the harmonic theory of Allen and Feldman, in r²SCAN+rVV10 without spin, by our plane-wave PAW DFT code. That relaxed the cell's atoms again at its volume, to 0.003 eV/Å, and found its force constants by perturbation theory, at 500 eV and Γ. They were interpolated to 4×4×4 wavevectors, with the long-ranged forces of the Born charges. A mode's diffusivity sums its couplings to the others by the heat flux, and we gave that sum's delta function a Gaussian's standard deviation of 1 meV, which is four spacings of the lower half of the modes. The modes have Bose–Einstein statistics, and the structure is frozen at every temperature. Anharmonicity, the long free paths of sound waves, any electrons' heat and a film's interfaces are left out.", "known_error": "It usually reads low, and it failed its check on films. For about 55 bulk oxide glasses at room temperature, it gave a median 0.8 of the measured value, and 0.65 to 1.1 for eight in ten. About a quarter of those were measured as diffusivities, which we multiplied by our own heat capacities. For 19 oxide and nitride films the median was 0.8 too, but that range was 0.5 to 1.6, and it predicted the changes between one laboratory's films no better than assuming none. In–Zn and In–Ga–Zn oxides read 0.45 to 0.75, and no oxide of Hf or Zr could be checked. Other temperatures are nearly unchecked, and the cold values can be much lower still, as Si₃N₄'s was at 100 K.", "at_300_k_w_per_m_k": 0.702, "along_x_y_and_z_at_300_k_w_per_m_k": [0.754, 0.643, 0.709], "by_temperature_w_per_m_k": {"100 K": 0.372, "150 K": 0.495, "200 K": 0.587, "250 K": 0.654, "300 K": 0.702, "400 K": 0.763, "500 K": 0.797, "600 K": 0.817}}, "dielectric_response": {"method": "Perturbation theory in r²SCAN+rVV10 by our DFT code, on a shifted 2×2×2 mesh, with the ions' part from the harmonic modes at Γ. One soft mode can dominate that part in a cell.", "known_error": "These weren't themselves checked against measurements. In 356 oxide cells both constants were a median 2% above those of a method in VASP, whose static constant erred by about 25% against measured oxides. That one was 1.6 to 1.8 times too high for five of nine films with much La or Zr, and only 0.4 to 0.6 of the four highest measured constants, those of Nb₂O₅, SrTa₂O₆, LaLuO₃ and a bismuth borate.", "electronic_dielectric_constant": 4.3, "static_dielectric_constant": 19.9, "mean_born_charges_e": {"Hf": 4.89, "La": 4.34, "O": -2.47, "Ta": 5.81}}, "run_times": ["r²SCAN+rVV10 relaxation, perturbation theory with a field and Allen–Feldman sums in our DFT code (99 atoms): 636 s on 16 vCPUs (AMD EPYC)."]}